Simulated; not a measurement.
{"formula": "Na3PaU2S6", "space_group": "C2/m", "property": "band gap", "method": {"name": "HSE06, without phonons or spin–orbit coupling", "program": "dft", "known_error": "In our tests HSE06 left no gap in two magnets that are measured to have one of about 1 eV or more."}, "notes": ["The calculation keeps the crystal's symmetry, so it could miss a gap that needs orbitals or charges to order, or atoms to pair.", "The remaining notes are on the crystal's structure and ground state.", "Few compounds of Pa have been made, so a missing competing phase is likelier than usual.", "A partly filled 5f shell has several states in r²SCAN, and a calculation can end in one that is up to 0.1 eV per atom above the lowest, with another gap and another ranking of the magnetic orders.", "The ground state's moments on protactinium and uranium are the spins alone, without the orbital moments that spin–orbit coupling brings. The real moments on protactinium and uranium, and their order, may be quite different, or they may vanish.", "r²SCAN puts the filled 5f levels of protactinium and uranium too high and the empty ones too low, which can close a gap.", "r²SCAN can give a metal moments that are too large, or that the real one lacks, and can choose the wrong order."], "values": {"band_gap_eV": 0.0}, "structure": {"cell": {"a": 6.862, "b": 11.884, "c": 7.18, "beta": 108.59}, "sites": [["Na", "2a", 0, 0, 0], ["Na", "4g", 0, 0.3323, 0], ["Pa", "2d", 0, 0.5, 0.5], ["U", "4h", 0, 0.1667, 0.5], ["S", "4i", 0.2512, 0, 0.7369], ["S", "8j", 0.2431, 0.3361, 0.7375]], "relaxed_in": "r²SCAN", "starting_structure": "a calculated one from the Alexandria database"}, "ground_state": {"method": "r²SCAN", "program": "dft", "energy_above_hull_meV_per_atom": 15, "band_gap_eV": 0.0, "band_gap_with_spin_orbit_eV": 0.0, "magnetic_order": "antiferromagnetic"}, "run_times": {"this_property": ["HSE06 single point with band energies, 2 runs (24 atoms, 30 k-points, bands at 9 k-points, spin-polarised): 3.0 to 5.3 h each on 32 vCPUs (Intel Xeon).", "PBEsol+U single point, with its SCF unconverged (24 atoms, 9 k-points, spin-polarised): 2.0 min on 4 vCPUs (Intel Xeon).", "PBEsol+U single point, 4 runs (24 atoms, 9 k-points, spin-polarised): 42 s to 2.2 min each on 4 vCPUs (Intel Xeon), summing to 5.2 min.", "PBEsol+U single point, 3 runs (24 atoms, 9 k-points, spin-polarised): 51 s to 4.2 min each on 16 vCPUs (Intel Xeon), summing to 7.0 min.", "PBEsol+U search for the lowest filling of the orbitals (24 atoms, 9 k-points, spin-polarised, light settings): 86 s on 4 vCPUs (Intel Xeon).", "HSE06 single point with band energies, unfinished (24 atoms, 30 k-points, bands at 9 k-points, spin-polarised): 10 h on 32 vCPUs (Intel Xeon).", "HSE06 single point with band energies, with its SCF unconverged, 2 runs (24 atoms, 30 k-points, bands at 9 k-points, spin-polarised): 5.8 to 7.7 min each on 32 vCPUs (Intel Xeon).", "Together these used 593 vCPU-hours."]}}